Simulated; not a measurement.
{"formula": "C14H10BrN3", "space_group": "Cc", "property": "relaxed structure and formation energy", "method": {"name": "r²SCAN+rVV10", "program": "dft", "known_error": "On molecular and organic crystals with hydrogen in our tests, none with a Hubbard U, it put 14 formation energies 0.1 eV per atom below their measured enthalpies, and made volumes 5% too small, on average. Its competing phases and elements may have used any of our builds. Put on one zero, their energies agreed within 0.13 meV per atom in nine of ten, but about one magnetic run in fifty ended in another state."}, "notes": ["The hull is built from a list of measured and predicted phases of these elements, in the same method. Most of those were relaxed by a learned potential and then loosely by DFT, which in a few left the potential's cell as it was.", "The formation energy leaves out zero-point energy, which matters with so much hydrogen, and in our tests those of compounds rich in N–H bonds lay 0.06 to 0.19 eV per atom below their measured enthalpies.", "The cohesive energy is relative to free atoms, and not to free molecules.", "An organic compound can lie far above the hull and still keep, since its bonds change only over high barriers.", "The groups are judged by their atoms' distances, and leave out bonds to metals.", "A label such as C1 counts that element's sites, in the structure's order.", "The formation energy is relative to graphite, H₂ molecules, N₂ molecules and solid Br₂.", "Our list of phases has no other structure of this formula, so none was compared."], "caution": "Some of these results are doubtful; see the notes after them.", "values": {"formation_energy_eV_per_atom": 0.082, "energy_above_hull_meV_per_atom": 315, "cohesive_energy_eV_per_atom": 5.17, "band_gap_eV": 1.93, "gap_is_direct": false, "least_direct_gap_eV": 1.94, "density_g_per_cm3": 1.64, "volume_Å3_per_atom": 10.88, "magnetic_order": "none", "covalent_groups_of_non_metals_per_formula_unit": {"C14H10BrN3": 1}, "dimensions_of_bonding": 0, "is_polar": true, "nearest_neighbours_Å": {"H–N": 1.02, "C–H": 1.08, "C–N": 1.16, "C–C": 1.38, "C–Br": 1.9}, "neighbours": {"C1": "2 C at 1.38 and 1.40 Å (122° apart) and 1 Br at 1.90 Å", "C2": "1 N at 1.16 Å and 1 C at 1.41 Å (N–C–C 179°)", "C3, C5, C6, C8, C10, C12, C13 and C14": "1 H at 1.08 Å and 2 C at 1.38 to 1.41 Å (C–C–C 119 to 121°)", "C4": "1 H at 1.09 Å, 1 N at 1.29 Å and 1 C at 1.44 Å (N–C–C 120°)", "C7": "1 N at 1.38 Å and 2 C at 1.40 Å", "C9 and C11": "3 C at 1.40 to 1.44 Å", "H1, H2, H3, H4, H5, H7, H8, H9 and H10": "1 C at 1.08 to 1.09 Å", "H6": "1 N at 1.02 Å, facing 1 N at 2.28 Å (N–H···N 153°)", "N1": "1 C at 1.29 Å and 1 N at 1.33 Å (C–N–N 118°)", "N2": "1 C at 1.16 Å", "N3": "1 H at 1.02 Å, 1 N at 1.33 Å and 1 C at 1.38 Å (N–N–C 119°)", "Br": "1 C at 1.90 Å"}, "lowest_mixture_of_other_formulas": [{"formula": "C", "share_of_atoms": 0.5}, {"formula": "NH3", "space_group": "P2_13", "share_of_atoms": 0.286, "formation_energy_eV_per_atom": -0.365, "structure_is_from": "the Materials Project"}, {"formula": "NH4Br", "space_group": "P-43m", "share_of_atoms": 0.214, "formation_energy_eV_per_atom": -0.6, "structure_is_from": "the Materials Project"}], "energy_above_that_mixture_meV_per_atom": 315}, "structure": {"cell": {"a": 4.4, "b": 19.758, "c": 14.025, "beta": 91.14}, "sites": [["C", "4a", 0, 0.0047, 0], ["C", "4a", 0.0062, 0.2438, 0.4001], ["C", "4a", 0.1501, 0.0892, 0.1503], ["C", "4a", 0.1667, 0.341, 0.1223], ["C", "4a", 0.1952, 0.273, 0.7566], ["C", "4a", 0.2018, 0.1632, 0.8338], ["C", "4a", 0.2033, 0.0188, 0.5708], ["C", "4a", 0.2716, 0.0247, 0.1473], ["C", "4a", 0.3008, 0.2306, 0.8301], ["C", "4a", 0.3762, 0.4309, 0.5036], ["C", "4a", 0.3888, 0.3188, 0.1926], ["C", "4a", 0.4542, 0.3877, 0.5782], ["C", "4a", 0.4942, 0.2519, 0.1885], ["C", "4a", 0.4974, 0.361, 0.2664], ["H", "4a", 0.0977, 0.3059, 0.066], ["H", "4a", 0.2122, 0.1217, 0.2098], ["H", "4a", 0.2223, 0.4146, 0.447], ["H", "4a", 0.2706, 0.3252, 0.7538], ["H", "4a", 0.2834, 0.1306, 0.8909], ["H", "4a", 0.2678, 0.1152, 0.5135], ["H", "4a", 0.3621, 0.3368, 0.5791], ["H", "4a", 0.4265, 0.0068, 0.2027], ["H", "4a", 0.4128, 0.2194, 0.1311], ["H", "4a", 0.42, 0.4131, 0.2692], ["N", "4a", 0.0474, 0.4005, 0.1294], ["N", "4a", 0.173, 0.2217, 0.457], ["N", "4a", 0.3355, 0.0818, 0.5652], ["Br", "4a", 0.3955, 0.4486, 0.8939]], "relaxed_in": "r²SCAN+rVV10", "before_relaxation": {"source": "a measured one from the Crystallography Open Database", "space_group": "Cc", "cell": {"a": 4.49, "b": 19.938, "c": 14.318, "beta": 92.88}, "sites": [["C", "4a", 0, 0.0046, 0], ["C", "4a", 0.0035, 0.2463, 0.4013], ["C", "4a", 0.1387, 0.0873, 0.1498], ["C", "4a", 0.1612, 0.3429, 0.1228], ["C", "4a", 0.1891, 0.2701, 0.7581], ["C", "4a", 0.1996, 0.1616, 0.8326], ["C", "4a", 0.2009, 0.0183, 0.5701], ["C", "4a", 0.2666, 0.0239, 0.1458], ["C", "4a", 0.2947, 0.2278, 0.8301], ["C", "4a", 0.3714, 0.4322, 0.5046], ["C", "4a", 0.3858, 0.32, 0.1939], ["C", "4a", 0.4429, 0.3906, 0.5793], ["C", "4a", 0.4878, 0.2543, 0.1906], ["C", "4a", 0.4957, 0.362, 0.2656], ["H", "4a", 0.1024, 0.3147, 0.0716], ["H", "4a", 0.1868, 0.1156, 0.2017], ["H", "4a", 0.2339, 0.4177, 0.4562], ["H", "4a", 0.2555, 0.3153, 0.7557], ["H", "4a", 0.2755, 0.1325, 0.8806], ["H", "4a", 0.2825, 0.1049, 0.5266], ["H", "4a", 0.3578, 0.3471, 0.5821], ["H", "4a", 0.4002, 0.0093, 0.1952], ["H", "4a", 0.4177, 0.2258, 0.1411], ["H", "4a", 0.4291, 0.4071, 0.2682], ["N", "4a", 0.0454, 0.4014, 0.1304], ["N", "4a", 0.1699, 0.2258, 0.4573], ["N", "4a", 0.3344, 0.0805, 0.5641], ["Br", "4a", 0.4001, 0.4499, 0.8946]]}}, "measured": ["Measured at 173 K: a = 4.490 Å, b = 19.938 Å, c = 14.318 Å and β = 92.88° (Ojala et al., Acta Crystallographica B, 2007; COD 2102826). The relaxed volume is 4.8% smaller. In the measured cell, the relaxed fractional coordinates put every atom but H within 0.09 Å of its measured place, and every H within 0.29 Å. A measured place of H is often rough, above all where it was found with X-rays, which hardly see H and put it too near the atom that it is bonded to."], "notes_on_the_results": {"notes": ["DFT reaches this structure both by itself and after a learned potential has taken the relaxation's first steps. No distortion of lower symmetry was looked for, except any that an order of spins or orbitals brings, so the crystal may be unstable against one.", "The strongest bonds, judged by their lengths, form separate C₁₄H₁₀N₃Br groups, and the shortest contact between those is H–H at 2.25 Å. Between atoms other than H it is C–N at 3.22 Å.", "No moments survive from a start with parallel spins.", "The band gap is indirect, from the zone-boundary point k = (0.5, 0.5, 0) to the zone-boundary point k = (0.5, 0.5, −0.5). At their nearest, the two edges' k-points lie 0.22 Å⁻¹ apart. The least direct gap lies at the zone-boundary point k = (0.5, 0.5, −0.5). Here k is in the reciprocal axes of the conventional cell.", "In our tests on crystals of molecules, so narrow a gap in r²SCAN+rVV10 was typically 25 to 40% narrower than HSE06's, which may itself be too narrow."]}, "run_times": {"relaxation_and_ground_state": ["The learned potential PET-MAD, first guess at the structure, which DFT may not use (56 atoms): 23 s on 4 vCPUs (Intel Xeon).", "r²SCAN+rVV10 single point, 2 runs (56 atoms, 20 k-points, spin-polarised): 20 s each on 16 vCPUs (AMD EPYC).", "r²SCAN+rVV10 relaxation, 5 runs (56 atoms): from 18 s (20 k-points, 2 steps) to 45 s (20 k-points, 13 steps) on 16 vCPUs (AMD EPYC), summing to 2.4 min.", "r²SCAN+rVV10 single point with band energies, 3 runs (56 atoms, 20 k-points): from 16 s (bands at 17 k-points) to 35 s (bands at 53 k-points) on 16 vCPUs (AMD EPYC), summing to 85 s.", "Together these used 73 vCPU-minutes."]}}